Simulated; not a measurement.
{"formula": "UNpO4", "space_group": "R-3m", "property": "relaxed structure and formation energy", "method": {"name": "r²SCAN+U (U = 1 eV on uranium and 1 eV on Np)", "program": "dft", "known_error": "On 18 oxides and halides of Np and Pu in our tests, each left out of the fit of its elements' energies, it missed measured formation enthalpies by 0.04 eV per atom on average, but, partly against estimated enthalpies, it put some halides 0.05 to 0.27 too low."}, "notes": ["A learned potential took the relaxation's first steps, and DFT finished it. No distortion of lower symmetry was looked for, except any that an order of spins or orbitals brings, so the crystal may be unstable against one.", "The values with spin–orbit coupling rest on a further run, with no atom moved and the spins started along c. All the others leave it out.", "The hull is built from a list of measured and predicted phases of these elements, in the same method. Most of those were relaxed by a learned potential and then loosely by DFT, which in a few left the potential's cell as it was.", "The energies of the metals with a U, and of O₂, F₂ and Cl₂, each have a shift that is fitted to measured formation enthalpies.", "A label such as O1 counts that element's sites, in the structure's order.", "The formation energy is relative to uranium's fitted energy, Np's fitted energy and O₂'s fitted energy.", "Our list of phases has no other structure of this formula, so none was compared.", "The moments on uranium and neptunium are the spins alone, without the orbital moment, which opposes the spin and is usually as large or larger. The real moments on uranium and neptunium, and their order, may be quite different, or they may vanish.", "Uranium and neptunium have no stable isotopes, so this crystal is radioactive.", "The formation energy isn't corrected for spin–orbit coupling.", "In our tests on UO₂, CeO₂ and CeF₃, the gap in r²SCAN+U was about 1 to 3 eV too narrow (against the measured gaps in Chen and Kaltsoyannis, J. Phys. Chem. C 126, 11426, 2022; Lukens et al., Chemical Science, 2023; and Itoh et al., Journal of Luminescence, 2009).", "r²SCAN+U can choose the wrong magnetic order, or give one to a crystal that really has none."], "caution": "Some of these results are doubtful; see the notes after them.", "values": {"formation_energy_eV_per_atom": -3.673, "energy_above_hull_meV_per_atom": 7, "band_gap_eV": 0.82, "gap_is_direct": false, "least_direct_gap_eV": 0.89, "density_g_per_cm3": 11.0, "volume_Å3_per_atom": 13.56, "magnetic_order": "ferromagnetic", "kind_of_order_is_decided_in_this_method": true, "net_moment_μB_per_formula_unit": 5.0, "band_gap_with_spin_orbit_eV": 0.8, "dimensions_of_bonding": 3, "is_polar": false, "nearest_neighbours_Å": {"Np–O": 2.36, "U–O": 2.36}, "neighbours": {"U": "8 O (6 at 2.36 and 2 at 2.39 Å) [UO₈ cube]", "Np": "8 O (6 at 2.36 and 2 at 2.38 Å) [NpO₈ cube]", "O1": "3 Np at 2.36 Å and 1 U at 2.39 Å", "O2": "3 U at 2.36 Å and 1 Np at 2.38 Å"}, "shortest_distances_of_other_pairs_Å": {"U–U": 3.85, "Np–Np": 3.85, "U–Np": 3.87}, "lowest_mixture_of_other_formulas": [{"formula": "U2Np3O10", "space_group": "C2", "share_of_atoms": 0.5, "formation_energy_eV_per_atom": -3.676, "structure_is_by_analogy": true}, {"formula": "U3Np2O10", "space_group": "P-1", "share_of_atoms": 0.5, "formation_energy_eV_per_atom": -3.683, "structure_is_by_analogy": true}], "energy_above_that_mixture_meV_per_atom": 7}, "structure": {"cell": {"a": 3.848, "c": 19.035}, "sites": [["U", "3a", 0, 0, 0], ["Np", "3b", 0, 0, 0.5], ["O", "6c", 0, 0, 0.1254], ["O", "6c", 0, 0, 0.3752]], "relaxed_in": "r²SCAN+U (U = 1 eV on uranium and 1 eV on Np)", "before_relaxation": {"source": "a calculated one from the Alexandria database", "space_group": "R-3m", "cell": {"a": 3.829, "c": 18.71}, "sites": [["U", "3a", 0, 0, 0], ["Np", "3b", 0, 0, 0.5], ["O", "6c", 0, 0, 0.1225], ["O", "6c", 0, 0, 0.3728]]}}, "notes_on_the_results": {"notes": ["Through its 8 O, U shares edges with 6 U and 6 Np. Through its 8 O, Np shares edges with 6 U and 6 Np.", "The relaxed crystal is itself among the listed phases, one from Alexandria.", "An order of the f orbitals strains the crystal by up to 1.2% and shifts atoms by up to 0.02 Å, which is averaged out in the structure that is given. Before that averaging, U has 8 O (4 at 2.34, 2 at 2.39 and 2 at 2.41 Å); Np has 8 O (4 at 2.35, 2 at 2.37 and 2 at 2.38 Å).", "Occupations of the f shells' natural orbitals, out of 1 for each spin, with U = 1 eV on Np and 1 eV on uranium: U, majority 0.97 × 2, 0.15, 0.08, 0.07, 0.05 × 2 and minority 0.13, 0.05 × 3, 0.04 × 2, 0.03; Np, majority 1.00, 0.99 × 2, 0.14, 0.10, 0.09, 0.08 and minority 0.13, 0.06, 0.05 × 2, 0.03 × 3. These 5f orbitals are found without spin–orbit coupling, which would mix them, so the real states are combinations of them.", "The electrons with a U may settle in several states, and this is the lowest that a search found in this cell. The orbitals with a U have less symmetry than the starting structure, and the atoms were free to follow. An order of f orbitals can distort a crystal far more here than it really does.", "The band gap is indirect, from a point near k = (0.19, 0.2, 1.49) to the zone-boundary point k = (0.5, 0, 0.5). Both edges of the gap belong to the majority spin. The least direct gap within one spin lies at the zone-boundary point k = (0.5, 0, 0.5). Here k is in the reciprocal axes of the conventional cell.", "Spin–orbit coupling changes the gap by at most a third, and on average narrows the direct gaps by under a third of the least one, so the bands are taken not to be inverted by it."]}, "run_times": {"relaxation_and_ground_state": ["The learned potential PET-OMat, first guess at the structure, which DFT may not use (6 atoms): 9 s on 4 vCPUs (AMD EPYC).", "r²SCAN+U single point, 15 runs: from 11 s (6 atoms, 64 k-points, spin-polarised, light settings) to 4.0 min (12 atoms, 128 k-points, spin-polarised, light settings) on 4 vCPUs (Intel Xeon), summing to 22 min.", "r²SCAN+U single point, 6 runs (spin-polarised): from 51 s (12 atoms, 128 k-points, light settings) to 99 s (24 atoms, 120 k-points) on 16 vCPUs (Intel Xeon), summing to 7.6 min.", "r²SCAN+U search for the lowest filling of the orbitals, 3 runs (6 atoms, 32 k-points, spin-polarised, light settings): 14 s to 3.4 min each on 4 vCPUs (Intel Xeon), summing to 5.7 min.", "r²SCAN+U relaxation (6 atoms, 256 k-points, spin-polarised, 10 steps): 6.0 min on 4 vCPUs (Intel Xeon).", "r²SCAN+U relaxation, 5 runs (spin-polarised): from 92 s (6 atoms, 500 k-points, 6 steps) to 8.2 min (12 atoms, 240 k-points, 7 steps) on 16 vCPUs (Intel Xeon), summing to 19 min.", "r²SCAN+U single point with band energies (6 atoms, 480 k-points, bands at 396 k-points, spin-polarised): 48 s on 16 vCPUs (Intel Xeon).", "r²SCAN+U single point with band energies, 3 runs (6 atoms, spin-polarised): from 42 s (160 k-points, bands at 18 k-points) to 2.4 min (480 k-points, bands at 15 k-points) on 4 vCPUs (Intel Xeon), summing to 5.5 min.", "r²SCAN+U+SOC single point with band energies, 2 runs (6 atoms, 160 k-points): 68 s (bands at 18 k-points) and 2.0 min (with a search for the band edges over many further k-points) on 16 vCPUs (Intel Xeon).", "Together these used 11 vCPU-hours."]}}